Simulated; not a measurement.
{"formula": "Sr2ZnGa3", "space_group": "Cm", "property": "electric field gradients and quadrupole couplings", "method": {"name": "r²SCAN", "program": "dft", "known_error": "In our tests on 74 crystals, 83 quadrupole couplings of various elements lay typically 10% from the measured ones, and within 25% four times in five, though small ones can be far off."}, "notes": ["The gradients are for atoms at rest. Vzz is the tensor's principal value of largest size. A coupling is the size of eQVzz/h, for the isotope's tabulated quadrupole moment Q (Stone, IAEA, INDC(NDS)-0833, 2021). A site's number counts its element's sites in the structure's order."], "caution": "Some of these results are doubtful; see the notes after them.", "values": {"sites": {"Sr1": {"Vzz_1e21_V_per_m2": 2.98, "asymmetry": 0.09, "isotope": "87Sr", "quadrupole_coupling_size_MHz": 22.0, "highest_NQR_line_MHz": 3.66}, "Sr2": {"Vzz_1e21_V_per_m2": 3.18, "asymmetry": 0.28, "isotope": "87Sr", "quadrupole_coupling_size_MHz": 23.5, "highest_NQR_line_MHz": 3.88}, "Zn": {"Vzz_1e21_V_per_m2": 2.66, "asymmetry": 0.35, "isotope": "67Zn", "quadrupole_coupling_size_MHz": 7.86, "highest_NQR_line_MHz": 2.3}, "Ga1": {"Vzz_1e21_V_per_m2": 1.96, "asymmetry": 0.94, "Vzz_axis": "at 70° to its shortest bond (to Ga)", "isotope": "69Ga", "quadrupole_coupling_size_MHz": 8.12, "highest_NQR_line_MHz": 4.61}, "Ga2": {"Vzz_1e21_V_per_m2": 2.44, "asymmetry": 0.84, "Vzz_axis": "at 82° to its shortest bond (to Ga)", "isotope": "69Ga", "quadrupole_coupling_size_MHz": 10.1, "highest_NQR_line_MHz": 5.6}, "Ga3": {"Vzz_1e21_V_per_m2": 5.23, "asymmetry": 0.5, "Vzz_axis": "at 78° to its shortest bond (to Zn)", "isotope": "69Ga", "quadrupole_coupling_size_MHz": 21.6, "highest_NQR_line_MHz": 11.2}}}, "structure": {"cell": {"a": 11.015, "b": 4.614, "c": 7.722, "beta": 134.32}, "sites": [["Sr", "2a", 0, 0, 0], ["Sr", "2a", 0.0944, 0, 0.597], ["Zn", "2a", 0.3786, 0, 0.5623], ["Ga", "2a", 0.3874, 0, 0.2034], ["Ga", "2a", 0.7086, 0, 0.0232], ["Ga", "2a", 0.7115, 0, 0.3993]], "relaxed_in": "r²SCAN", "starting_structure": "a guess, made by putting other elements into another crystal's structure, and relaxing or resizing it with learned potentials"}, "ground_state": {"method": "r²SCAN", "program": "dft", "energy_above_hull_meV_per_atom": 16, "magnetic_order": "none"}, "notes_on_the_results": {"notes": ["By Löwdin's projections, Ga1's p orbital along the axis of Vzz holds 0.74 electrons, and the two across it 0.78 each on average; Ga2's p orbital along the axis of Vzz holds 0.75 electrons, and the two across it 0.78 each on average; Ga3's p orbital along the axis of Vzz holds 0.68 electrons, and the two across it 0.91 each on average. These counts move charge from anions to cations, so they compare only between sites with like neighbours, and to about 0.03 electron. In our tests such counts followed large changes of a gradient, but not always those of about 10%.", "At Sr1, Sr2 and Zn, a coarser mesh of k-points may change the gradient by up to a quarter, or by 0.04 × 10²¹ V/m² where it is small.", "Where the asymmetry is near 1, Vzz's sign and axis say little."]}, "run_times": {"this_property": ["r²SCAN single point with electric field gradients, 2 runs (6 atoms): 21 s (1,296 k-points) and 39 s (2,916 k-points) on 16 vCPUs (AMD EPYC).", "r²SCAN single point (6 atoms, 720 k-points): 57 s on 4 vCPUs (AMD EPYC).", "Together these used 20 vCPU-minutes."]}}